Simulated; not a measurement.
{"formula": "Mg3Zn2As4", "space_group": "C2/m", "property": "orbital make-up of the electronic states", "method": {"name": "r²SCAN, with Löwdin's projections of the states", "program": "our DFT code", "known_error": "In our tests on 61 crystals, our DFT code and VASP agreed within 0.05 eV on a centre and 1 point on a share nine times in ten, but another choice of orbitals often changes a share by 10 to 60% of itself, and typically moves a centre by 0.1 eV, or by 0.3 for an early metal's d and 0.7 for a metal's p."}, "notes": ["Our DFT code projects the states on free atoms' orbitals, made orthogonal by Löwdin's method, and our own script averages over energy, so counts and shares are approximate.", "A shell's centre is the mean energy of the middle 80% of its filled states, over all its element's atoms, and its marks are the means around their 10% and 90% points. Its count includes its share of the bonds, so a formally empty shell has one too.", "In our tests against measurement (in arXiv:1505.05245 and arXiv:2007.11150), r²SCAN put the d states of Zn and Cd 1.6 to 3.2 eV too high.", "Energies are from the Fermi level, and states are counted down to −17 eV. A shell may have gaps between its marks, so its centre is a mean and needn't be a level. Weight in a distant band can pull a mark far out, and the centre too.", "Densities of states are of both spins, and are converged to about 5%, except beside narrow peaks and in dips. Those at the Fermi level are averaged over about 0.1 eV, so beside a steep edge they take in its tail.", "The rest of the states lies in shells that aren't named, such as most elements' outer s, or in no orbital, as between the atoms. Most metals' empty p shells aren't projected on, so their neighbours' counts and shares take in part of that weight."], "structure": {"cell": {"a": 14.617, "b": 4.031, "c": 6.828, "beta": 116.83}, "sites": [["Mg", "2a", 0, 0, 0], ["Mg", "4i", 0.1569, 0, 0.7909], ["Zn", "4i", 0.3369, 0, 0.6295], ["As", "4i", 0.2128, 0, 0.2185], ["As", "4i", 0.4825, 0, 0.301]], "relaxed_in": "r²SCAN", "starting_structure": "a guess, made by putting other elements into another crystal's structure, and relaxing or resizing it with learned potentials"}, "values": {"filled_shells": {"Zn 3d": {"electrons_per_atom": 10.0, "centre_eV": -7.62, "lower_mark_eV": -7.8, "upper_mark_eV": -7.4}, "As 4s": {"electrons_per_atom": 1.8, "centre_eV": -11.15, "lower_mark_eV": -12.6, "upper_mark_eV": -6.5}, "As 4p": {"electrons_per_atom": 4.6, "centre_eV": -3.08, "lower_mark_eV": -5.9, "upper_mark_eV": -1.0}}, "states_at_the_fermi_level_per_eV_per_atom": 0.16, "mean_states_per_eV_per_atom_in_ranges_from_the_fermi_level": {"−1.5 to 0 eV": 0.31, "−0.3 to 0 eV": 0.13, "0 to 0.3 eV": 0.13, "0 to 1.5 eV": 0.15}, "shares_at_the_fermi_level_percent": {"As 4p": 77, "As 4s": 4, "Zn 3d": 1, "the rest": 18}, "states_at_the_fermi_level_per_eV_per_atom_of_its_element": {"Zn 3d": 0.006, "As 4s": 0.013, "As 4p": 0.28}}, "ground_state": {"method": "r²SCAN", "program": "our DFT code", "energy_above_hull_meV_per_atom": 113, "magnetic_order": "none"}, "notes_on_the_results": {"notes": ["Within 1.5 eV of the Fermi level the density of states, per eV and atom and averaged over about 0.1 eV, is highest (0.54) at −1.35 eV. Within 1.5 eV of the Fermi level it is lowest (0.11) at −0.25 eV."]}, "run_times": {"this_property": ["Our DFT code, r²SCAN single point with density of states (9 atoms, 486 k-points, 3,179-point k-mesh for the density of states): 30 s on 16 vCPUs (AMD EPYC)."]}}